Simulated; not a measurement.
{"series": "Exchange of acac in Cu(acac)2 with a co-reactant, in the gas", "what_changes": "the co-reactant", "about": "These values are gathered from the members' own records, and the series may have further members that aren't given here. A pair of members is compared in the methods that have both. The methods disagree on it if two put it in opposite orders, each by more than any stated margin, and it's otherwise too close to tell if one is within that margin. Signs are counted likewise. A percentage is null where the mean size is within the margin. Agreement between methods doesn't show that they're right.", "quantities": [{"quantity": "the reaction's enthalpy at 298 K, in kJ/mol", "methods_and_checks": ["Single points, in Gaussian bases, on PBE0-D3(BJ) structures, with shared vibrational and spin–orbit terms. CCSD(T) is in a triple-zeta basis, with MP2's correction to quadruple zeta. A member may never have been made. The check that follows covers only the members that are marked as within it. On 30 measured exchange enthalpies (nearly all the mean, per ligand, of replacing all of a centre's halides, methyls or hydrides with HF or water), ωB97M-V is off by a mean of 5 kJ/mol (11%), and passes the marks that were set beforehand."], "members": [{"member": "H2, which leaves H on the centre and gives H–acac", "ωB97M-V": 136.2, "PBE0-D3(BJ)": 129.8, "r²SCAN-D4": 143.1, "ωB97M(2)": 138.0}, {"member": "HF, which leaves F on the centre and gives H–acac", "ωB97M-V": 71.6, "PBE0-D3(BJ)": 68.3, "r²SCAN-D4": 72.8, "ωB97M(2)": 81.3}, {"member": "NH3, which leaves NH2 on the centre and gives H–acac", "ωB97M-V": 108.4, "PBE0-D3(BJ)": 100.2, "r²SCAN-D4": 100.7, "ωB97M(2)": 102.1}, {"member": "H2O, which leaves OH on the centre and gives H–acac", "ωB97M-V": 103.5, "PBE0-D3(BJ)": 98.0, "r²SCAN-D4": 99.6, "ωB97M(2)": 105.8}], "agreement": {"margin": 4.0, "all methods": {"on_each_member's_sign": {"agree": 4, "disagree": 0}, "on_each_pair's_order": {"agree": 5, "disagree": 0, "too_close_to_tell": 1}}, "PBE0-D3(BJ) against ωB97M-V": {"on_each_member's_sign": {"agree": 4, "disagree": 0}, "on_each_pair's_order": {"agree": 5, "disagree": 0, "too_close_to_tell": 1}, "mean_difference": -5.85, "mean_absolute_difference_as_percent_of_the_mean_size": 5.6, "mean_absolute_difference_in_changes_between_members_as_percent_of_their_mean_size": 7.9}, "r²SCAN-D4 against ωB97M-V": {"on_each_member's_sign": {"agree": 4, "disagree": 0}, "on_each_pair's_order": {"agree": 5, "disagree": 0, "too_close_to_tell": 1}, "mean_difference": -0.875, "mean_absolute_difference_as_percent_of_the_mean_size": 4.7, "mean_absolute_difference_in_changes_between_members_as_percent_of_their_mean_size": 24.6}, "ωB97M(2) against ωB97M-V": {"on_each_member's_sign": {"agree": 4, "disagree": 0}, "on_each_pair's_order": {"agree": 5, "disagree": 0, "too_close_to_tell": 1}, "mean_difference": 1.88, "mean_absolute_difference_as_percent_of_the_mean_size": 4.8, "mean_absolute_difference_in_changes_between_members_as_percent_of_their_mean_size": 24.4}}}, {"quantity": "the saddle point's enthalpy over the separate reactants at 298 K, in kJ/mol", "methods_and_checks": ["Single points, in Gaussian bases, on PBE0-D3(BJ) structures, with shared vibrational and spin–orbit terms. CCSD(T) is in a triple-zeta basis, with MP2's correction to quadruple zeta. A member may never have been made. The check that follows covers only the members that are marked as within it. A check on 9 measured activation energies (of β-hydride elimination from alkyls of B, Al and Ga, and of the decay of SiH4, Si2H6 and GeH4) missed its marks, as only 5 gave a saddle in PBE0. With ωB97M-V added for such saddles, 9 of the same cases give one, and ωB97M-V is off by a mean of 10 kJ/mol (6.3%), and most on Si2H6, whose saddle lies under its products. Its changes between like molecules are 83% off, and too few are clear for a verdict. Any complex of the two reactants isn't calculated here. Where a Lewis acid meets a base such as NH3 or H2O, the barrier from their complex can be higher by 100 kJ/mol or more."], "members": [{"member": "H2, which leaves H on the centre and gives H–acac", "note": "In enthalpy the saddle lies below the separate products, so parting those takes more than this barrier. Oxidative addition followed by reductive elimination, a common path on a centre with d electrons to spare, wasn't searched.", "ωB97M-V": 132.7, "PBE0-D3(BJ)": 115.3, "r²SCAN-D4": 116.7, "ωB97M(2)": 132.5}, {"member": "HF, which leaves F on the centre and gives H–acac", "note": "In enthalpy the saddle lies below the separate products, so parting those takes more than this barrier.", "ωB97M-V": 12.3, "PBE0-D3(BJ)": 11.2, "r²SCAN-D4": 6.9, "ωB97M(2)": 19.6}], "agreement": {"margin": 4.0, "all methods": {"on_each_member's_sign": {"agree": 2, "disagree": 0}, "on_each_pair's_order": {"agree": 1, "disagree": 0}}, "PBE0-D3(BJ) against ωB97M-V": {"on_each_member's_sign": {"agree": 2, "disagree": 0}, "on_each_pair's_order": {"agree": 1, "disagree": 0}, "mean_difference": -9.25, "mean_absolute_difference_as_percent_of_the_mean_size": 12.8, "mean_absolute_difference_in_changes_between_members_as_percent_of_their_mean_size": 13.5}, "r²SCAN-D4 against ωB97M-V": {"on_each_member's_sign": {"agree": 2, "disagree": 0}, "on_each_pair's_order": {"agree": 1, "disagree": 0}, "mean_difference": -10.7, "mean_absolute_difference_as_percent_of_the_mean_size": 14.8, "mean_absolute_difference_in_changes_between_members_as_percent_of_their_mean_size": 8.8}, "ωB97M(2) against ωB97M-V": {"on_each_member's_sign": {"agree": 2, "disagree": 0}, "on_each_pair's_order": {"agree": 1, "disagree": 0}, "mean_difference": 3.55, "mean_absolute_difference_as_percent_of_the_mean_size": 5.2, "mean_absolute_difference_in_changes_between_members_as_percent_of_their_mean_size": 6.2}}}]}